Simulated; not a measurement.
{"series": "A free film of monoclinic (P2₁/c) Hf0.5Zr0.5O2 with (001) faces, 6 layers of cations thick, at its crystal's own lattice, with n × (O added as a peroxide) on each face of the cell", "what_changes": "the number n", "about": "These values are gathered from the members' own records, and the series may have further members that aren't given here. A pair of members is compared in the methods that have both. The methods disagree on it if two put it in opposite orders, each by more than any stated margin, and it's otherwise too close to tell if one is within that margin. Signs are counted likewise. A percentage is null where the mean size is within the margin. Agreement between methods doesn't show that they're right.", "quantities": [{"quantity": "the mean surface energy of its two faces, against free O2 at 0 K, in J/m²", "methods_and_checks": ["Single points, in VASP unless another code is named, on r²SCAN+rVV10 structures that the learned potential PET-MAD searched, at 0 K with static nuclei. One-shot HSE06 is HSE06's energy and levels on r²SCAN+rVV10's orbitals, without self-consistency. It hasn't been checked against measurements. A search with twice the effort, from another seed, found a lower form, by over 0.02 J/m², in 3 of 34 films with an ending or moved ions that keep their phase. The largest gain was 0.09 J/m², or 8% of their mean surface energy. The records give the forms so found, but a film with no such start may have missed as much."], "members": [{"member": "n = 1", "r²SCAN+rVV10": 1.912, "r²SCAN": 1.728, "PBEsol": 1.586, "LDA": 1.674, "one-shot HSE06": 1.696, "HSE06": 1.688}, {"member": "n = 2", "r²SCAN+rVV10": 2.195, "r²SCAN": 2.064, "PBEsol": 1.815, "LDA": 1.75, "one-shot HSE06": 2.082, "HSE06": 2.068}], "agreement": {"margin": 0.02, "all methods": {"on_each_member's_sign": {"agree": 2, "disagree": 0}, "on_each_pair's_order": {"agree": 1, "disagree": 0}}, "r²SCAN against r²SCAN+rVV10": {"on_each_member's_sign": {"agree": 2, "disagree": 0}, "on_each_pair's_order": {"agree": 1, "disagree": 0}, "mean_difference": -0.157, "mean_absolute_difference_as_percent_of_the_mean_size": 7.7, "mean_absolute_difference_in_changes_between_members_as_percent_of_their_mean_size": 18.7}, "PBEsol against r²SCAN+rVV10": {"on_each_member's_sign": {"agree": 2, "disagree": 0}, "on_each_pair's_order": {"agree": 1, "disagree": 0}, "mean_difference": -0.353, "mean_absolute_difference_as_percent_of_the_mean_size": 17.2, "mean_absolute_difference_in_changes_between_members_as_percent_of_their_mean_size": 19.1}, "LDA against r²SCAN+rVV10": {"on_each_member's_sign": {"agree": 2, "disagree": 0}, "on_each_pair's_order": {"agree": 1, "disagree": 0}, "mean_difference": -0.341, "mean_absolute_difference_as_percent_of_the_mean_size": 16.6, "mean_absolute_difference_in_changes_between_members_as_percent_of_their_mean_size": 73.1}, "one-shot HSE06 against r²SCAN+rVV10": {"on_each_member's_sign": {"agree": 2, "disagree": 0}, "on_each_pair's_order": {"agree": 1, "disagree": 0}, "mean_difference": -0.164, "mean_absolute_difference_as_percent_of_the_mean_size": 8.0, "mean_absolute_difference_in_changes_between_members_as_percent_of_their_mean_size": 36.4}, "HSE06 against r²SCAN+rVV10": {"on_each_member's_sign": {"agree": 2, "disagree": 0}, "on_each_pair's_order": {"agree": 1, "disagree": 0}, "mean_difference": -0.175, "mean_absolute_difference_as_percent_of_the_mean_size": 8.5, "mean_absolute_difference_in_changes_between_members_as_percent_of_their_mean_size": 34.3}}}, {"quantity": "the film's energy over the compound's usual crystal, against free O2 at 0 K, in meV per cation", "methods_and_checks": ["Single points, in VASP unless another code is named, on r²SCAN+rVV10 structures that the learned potential PET-MAD searched, at 0 K with static nuclei. One-shot HSE06 is HSE06's energy and levels on r²SCAN+rVV10's orbitals, without self-consistency. It hasn't been checked against measurements. A search with twice the effort, from another seed, found a lower form, by over 0.02 J/m², in 3 of 34 films with an ending or moved ions that keep their phase. The largest gain was 0.09 J/m², or 8% of their mean surface energy. The records give the forms so found, but a film with no such start may have missed as much."], "members": [{"member": "n = 1", "r²SCAN+rVV10": 529.5, "r²SCAN": 478.7, "PBEsol": 438.9, "LDA": 463.6, "one-shot HSE06": 469.4, "HSE06": 467.3}, {"member": "n = 2", "r²SCAN+rVV10": 607.9, "r²SCAN": 571.6, "PBEsol": 502.3, "LDA": 484.6, "one-shot HSE06": 576.4, "HSE06": 572.5}], "agreement": {"margin": 3.0, "all methods": {"on_each_member's_sign": {"agree": 2, "disagree": 0}, "on_each_pair's_order": {"agree": 1, "disagree": 0}}, "r²SCAN against r²SCAN+rVV10": {"on_each_member's_sign": {"agree": 2, "disagree": 0}, "on_each_pair's_order": {"agree": 1, "disagree": 0}, "mean_difference": -43.5, "mean_absolute_difference_as_percent_of_the_mean_size": 7.7, "mean_absolute_difference_in_changes_between_members_as_percent_of_their_mean_size": 18.5}, "PBEsol against r²SCAN+rVV10": {"on_each_member's_sign": {"agree": 2, "disagree": 0}, "on_each_pair's_order": {"agree": 1, "disagree": 0}, "mean_difference": -98.1, "mean_absolute_difference_as_percent_of_the_mean_size": 17.2, "mean_absolute_difference_in_changes_between_members_as_percent_of_their_mean_size": 19.1}, "LDA against r²SCAN+rVV10": {"on_each_member's_sign": {"agree": 2, "disagree": 0}, "on_each_pair's_order": {"agree": 1, "disagree": 0}, "mean_difference": -94.6, "mean_absolute_difference_as_percent_of_the_mean_size": 16.6, "mean_absolute_difference_in_changes_between_members_as_percent_of_their_mean_size": 73.2}, "one-shot HSE06 against r²SCAN+rVV10": {"on_each_member's_sign": {"agree": 2, "disagree": 0}, "on_each_pair's_order": {"agree": 1, "disagree": 0}, "mean_difference": -45.8, "mean_absolute_difference_as_percent_of_the_mean_size": 8.1, "mean_absolute_difference_in_changes_between_members_as_percent_of_their_mean_size": 36.5}, "HSE06 against r²SCAN+rVV10": {"on_each_member's_sign": {"agree": 2, "disagree": 0}, "on_each_pair's_order": {"agree": 1, "disagree": 0}, "mean_difference": -48.8, "mean_absolute_difference_as_percent_of_the_mean_size": 8.6, "mean_absolute_difference_in_changes_between_members_as_percent_of_their_mean_size": 34.2}}}, {"quantity": "the film's gap, in eV", "methods_and_checks": ["Single points, in VASP unless another code is named, on r²SCAN+rVV10 structures that the learned potential PET-MAD searched, at 0 K with static nuclei. One-shot HSE06 is HSE06's energy and levels on r²SCAN+rVV10's orbitals, without self-consistency. The crystals' ionisation energies in HSE06, one-shot or self-consistent, against 9 from photoemission on oxides and GaN: 7% off on average (our mark is 10%), and 3 are too large in size; the changes between them are 71% off (mark 50%), and 24 of 27 go the right way. This missed our marks. A search with twice the effort, from another seed, found a lower form, by over 0.02 J/m², in 3 of 34 films with an ending or moved ions that keep their phase. The largest gain was 0.09 J/m², or 8% of their mean surface energy. The records give the forms so found, but a film with no such start may have missed as much. One-shot gaps are wider than self-consistent ones by 10% in TiO2, 32% in CeO2, and within 5% of them in our other compounds that had both."], "members": [{"member": "n = 1", "r²SCAN+rVV10": 3.61, "one-shot HSE06": 5.07, "HSE06": 4.96}, {"member": "n = 2", "r²SCAN+rVV10": 3.24, "one-shot HSE06": 4.59, "HSE06": 4.43}], "agreement": {"margin": 0.05, "all methods": {"on_each_member's_sign": {"agree": 2, "disagree": 0}, "on_each_pair's_order": {"agree": 1, "disagree": 0}}, "one-shot HSE06 against r²SCAN+rVV10": {"on_each_member's_sign": {"agree": 2, "disagree": 0}, "on_each_pair's_order": {"agree": 1, "disagree": 0}, "mean_difference": 1.41, "mean_absolute_difference_as_percent_of_the_mean_size": 41.0, "mean_absolute_difference_in_changes_between_members_as_percent_of_their_mean_size": 29.7}, "HSE06 against r²SCAN+rVV10": {"on_each_member's_sign": {"agree": 2, "disagree": 0}, "on_each_pair's_order": {"agree": 1, "disagree": 0}, "mean_difference": 1.27, "mean_absolute_difference_as_percent_of_the_mean_size": 37.1, "mean_absolute_difference_in_changes_between_members_as_percent_of_their_mean_size": 43.2}}}, {"quantity": "the crystal's ionisation energy through the film's faces, as their mean, in eV", "methods_and_checks": ["Single points, in VASP unless another code is named, on r²SCAN+rVV10 structures that the learned potential PET-MAD searched, at 0 K with static nuclei. One-shot HSE06 is HSE06's energy and levels on r²SCAN+rVV10's orbitals, without self-consistency. The crystals' ionisation energies in HSE06, one-shot or self-consistent, against 9 from photoemission on oxides and GaN: 7% off on average (our mark is 10%), and 3 are too large in size; the changes between them are 71% off (mark 50%), and 24 of 27 go the right way. This missed our marks. A search with twice the effort, from another seed, found a lower form, by over 0.02 J/m², in 3 of 34 films with an ending or moved ions that keep their phase. The largest gain was 0.09 J/m², or 8% of their mean surface energy. The records give the forms so found, but a film with no such start may have missed as much. One-shot gaps are wider than self-consistent ones by 10% in TiO2, 32% in CeO2, and within 5% of them in our other compounds that had both."], "members": [{"member": "n = 1", "r²SCAN+rVV10": 7.71, "one-shot HSE06": 8.44, "HSE06": 8.44}, {"member": "n = 2", "r²SCAN+rVV10": 8.83, "one-shot HSE06": 9.56, "HSE06": 9.64}], "agreement": {"margin": 0.05, "all methods": {"on_each_member's_sign": {"agree": 2, "disagree": 0}, "on_each_pair's_order": {"agree": 1, "disagree": 0}}, "one-shot HSE06 against r²SCAN+rVV10": {"on_each_member's_sign": {"agree": 2, "disagree": 0}, "on_each_pair's_order": {"agree": 1, "disagree": 0}, "mean_difference": 0.73, "mean_absolute_difference_as_percent_of_the_mean_size": 8.8, "mean_absolute_difference_in_changes_between_members_as_percent_of_their_mean_size": 0.0}, "HSE06 against r²SCAN+rVV10": {"on_each_member's_sign": {"agree": 2, "disagree": 0}, "on_each_pair's_order": {"agree": 1, "disagree": 0}, "mean_difference": 0.77, "mean_absolute_difference_as_percent_of_the_mean_size": 9.3, "mean_absolute_difference_in_changes_between_members_as_percent_of_their_mean_size": 7.1}}}, {"quantity": "the energy of the change from the bare film, against free O2 at 0 K, in eV for each (O added as a peroxide)", "methods_and_checks": ["Single points, in VASP unless another code is named, on r²SCAN+rVV10 structures that the learned potential PET-MAD searched, at 0 K with static nuclei. One-shot HSE06 is HSE06's energy and levels on r²SCAN+rVV10's orbitals, without self-consistency. It hasn't been checked against measurements. A search with twice the effort, from another seed, found a lower form, by over 0.02 J/m², in 3 of 34 films with an ending or moved ions that keep their phase. The largest gain was 0.09 J/m², or 8% of their mean surface energy. The records give the forms so found, but a film with no such start may have missed as much."], "members": [{"member": "n = 1", "r²SCAN+rVV10": -0.021, "r²SCAN": 0.098, "PBEsol": -0.056, "LDA": -0.385, "one-shot HSE06": 0.253, "HSE06": 0.245}, {"member": "n = 2", "r²SCAN+rVV10": 0.225, "r²SCAN": 0.328, "PBEsol": 0.162, "LDA": -0.129, "one-shot HSE06": 0.448, "HSE06": 0.438}], "agreement": {"margin": 0.03, "all methods": {"on_each_member's_sign": {"agree": 0, "disagree": 2}, "on_each_pair's_order": {"agree": 1, "disagree": 0}}, "r²SCAN against r²SCAN+rVV10": {"on_each_member's_sign": {"agree": 1, "disagree": 0, "too_close_to_tell": 1}, "on_each_pair's_order": {"agree": 1, "disagree": 0}, "mean_difference": 0.111, "mean_absolute_difference_as_percent_of_the_mean_size": 90.2, "mean_absolute_difference_in_changes_between_members_as_percent_of_their_mean_size": 6.5}, "PBEsol against r²SCAN+rVV10": {"on_each_member's_sign": {"agree": 1, "disagree": 0, "too_close_to_tell": 1}, "on_each_pair's_order": {"agree": 1, "disagree": 0}, "mean_difference": -0.049, "mean_absolute_difference_as_percent_of_the_mean_size": 39.8, "mean_absolute_difference_in_changes_between_members_as_percent_of_their_mean_size": 11.4}, "LDA against r²SCAN+rVV10": {"on_each_member's_sign": {"agree": 0, "disagree": 1, "too_close_to_tell": 1}, "on_each_pair's_order": {"agree": 1, "disagree": 0}, "mean_difference": -0.359, "mean_absolute_difference_as_percent_of_the_mean_size": 291.9, "mean_absolute_difference_in_changes_between_members_as_percent_of_their_mean_size": 4.1}, "one-shot HSE06 against r²SCAN+rVV10": {"on_each_member's_sign": {"agree": 1, "disagree": 0, "too_close_to_tell": 1}, "on_each_pair's_order": {"agree": 1, "disagree": 0}, "mean_difference": 0.248, "mean_absolute_difference_as_percent_of_the_mean_size": 202.0, "mean_absolute_difference_in_changes_between_members_as_percent_of_their_mean_size": 20.7}, "HSE06 against r²SCAN+rVV10": {"on_each_member's_sign": {"agree": 1, "disagree": 0, "too_close_to_tell": 1}, "on_each_pair's_order": {"agree": 1, "disagree": 0}, "mean_difference": 0.239, "mean_absolute_difference_as_percent_of_the_mean_size": 194.7, "mean_absolute_difference_in_changes_between_members_as_percent_of_their_mean_size": 21.5}}}, {"quantity": "the mean surface stress, in N/m", "methods_and_checks": ["Single points, in VASP unless another code is named, on r²SCAN+rVV10 structures that the learned potential PET-MAD searched, at 0 K with static nuclei. One-shot HSE06 is HSE06's energy and levels on r²SCAN+rVV10's orbitals, without self-consistency. It hasn't been checked against measurements. A search with twice the effort, from another seed, found a lower form, by over 0.02 J/m², in 3 of 34 films with an ending or moved ions that keep their phase. The largest gain was 0.09 J/m², or 8% of their mean surface energy. The records give the forms so found, but a film with no such start may have missed as much."], "members": [{"member": "n = 1", "r²SCAN+rVV10": 3.03}, {"member": "n = 2", "r²SCAN+rVV10": 0.83}]}]}